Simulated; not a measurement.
{"formula": "BaWO4", "space_group": "I4_1/a", "property": "an insulator's optical gap, which is its quasiparticle gap less the exciton's binding", "method": {"name": "G₀W₀ with the Bethe–Salpeter equation, starting from the crystal as relaxed in r²SCAN", "program": "dft", "as_run": ["Optical gap by G₀W₀ and the Bethe–Salpeter equation, in the DFT code, from r²SCAN's states on its structure from r²SCAN. Spin–orbit coupling, phonons and the ions' screening are left out."], "by_quantity": ["optical gap: G₀W₀ and the Bethe–Salpeter equation, for the lowest exciton, which may be dark or indirect"], "in_general": "The lowest singlet exciton's binding energy is taken off G₀W₀'s gap from r²SCAN, which copper can make 1 eV too low. Spin–orbit coupling, phonons and the ions' screening are left out. The result missed 45 measured optical gaps above 3 eV by 0.4 eV on average, against HSE06's 0.8. It was 0.3 eV too high in d⁰ and f⁰ oxides under 5 eV, probably partly because our basis is incomplete, and averaged 0.3 too low above 5 eV. The DFT code calculates the quasiparticle levels and solves the equation. Our own scripts extrapolate both in k-points and basis, subtract the binding from the gap, and use the Wannier–Mott formula for an exciton that is too wide.", "caveats": ["No parameter was fitted to measurement, but r²SCAN is G₀W₀'s usual start here because it came nearest to measured gaps in tests, which may have included this crystal."]}, "notes": ["Optical gap by G₀W₀ and the Bethe–Salpeter equation, in the DFT code, from r²SCAN's states on its structure from r²SCAN. Spin–orbit coupling, phonons and the ions' screening are left out."], "caution": "Some of these results are doubtful; see the notes after them.", "values": {"optical_gap_by_G₀W₀_and_the_Bethe–Salpeter_equation_in_eV": 5.23, "energy_of_the_lowest_direct_exciton_by_G₀W₀_and_the_Bethe–Salpeter_equation_in_eV": 5.29, "excess_of_the_least_direct_gap_over_the_band_gap_by_G₀W₀_before_the_exciton_in_eV": 0.06, "binding_energy_of_the_exciton_that_the_optical_gap_counts_in_eV": 2.13, "band_gap_by_G₀W₀_before_the_exciton_in_eV": 7.36, "is_found_to_have_a_dark_or_weak_lowest_exciton_with_no_bright_line_within_0.4_eV_(counted_as_no_if_its_brightness_isn't_calculated)": false}, "structure": {"origin_choice": 2, "cell": {"a": 5.644, "c": 12.687}, "sites": [["Ba", "4a", 0, 0.25, 0.125], ["W", "4b", 0, 0.25, 0.625], ["O", "16f", 0.125, 0.0196, 0.7036]], "relaxed_in": "r²SCAN", "starting_structure": "a calculated one from the Materials Project"}, "notes_on_the_results": {"notes": ["Band gap by G₀W₀: 7.36 eV, indirect, from Γ to the zone-boundary point k = (0, 0, 1). The least direct gap is 7.42 eV, at Γ. Here k is in the reciprocal axes of the conventional cell.", "On r²SCAN's bands, all moved by one shift, the equation binds the lowest singlet exciton by 2.22 eV below the least direct gap, with an electronic permittivity of 3.04 in the random-phase approximation, after numerical corrections to the 2.19 and 2.19 eV that meshes of 64 and 125 k-points give. On G₀W₀'s own levels, by a run on a coarse mesh, that becomes 2.13 eV.", "The lowest singlet is dark, with an oscillator strength under 0.0001 per nm³. It sets the optical gap all the same, since it can still absorb a little, by itself or with a phonon. Where the first bright line lies isn't settled.", "Optical gap: 5.23 eV, with a numerical error of about 0.10 eV. The binding energy is taken off the band gap, which lies a little under the least direct one.", "Spin–orbit coupling narrows r²SCAN's gap by 0.05 eV, which isn't included."], "on_the_method": {"uncertainty_of_the_calculation": {"optical gap": "0.1 eV"}}}, "run_times": {"this_calculation": ["G₀W₀@r²SCAN quasiparticle energies with their ground state, 5 runs (12 atoms): from 90 s (4 k-points, 507 bands, 100 eV screening cutoff) to 14 min (4 k-points, 1,034 bands, 165 eV screening cutoff) on 4 vCPUs, summing to 29 min.", "G₀W₀@r²SCAN quasiparticle energies with their ground state (12 atoms, 4 k-points, 1,986 bands, 260 eV screening cutoff): 5.5 min on 16 vCPUs (AMD EPYC).", "r²SCAN single point with band energies, 3 runs (12 atoms): from 11 s (4×4×4 k-mesh, bands at 1 k-point) to 24 s (200 k-points, bands at 14 k-points) on 4 vCPUs, summing to 47 s.", "r²SCAN DFPT permittivity and Born charges with their ground state (12 atoms, 75 k-points): 52 s on 16 vCPUs (Intel Xeon).", "BSE@r²SCAN singlet and triplet excitons with their ground state and RPA screening, 4 runs (12 atoms, 15 valence and 12 conduction bands, 162 empty bands in the screening, 50 eV screening cutoff): from 10 s (32 k-points) to 81 s (5×5×5 k-mesh) on 16 vCPUs (AMD EPYC), summing to 2.1 min.", "BSE@r²SCAN singlet and triplet excitons with their ground state and RPA screening (12 atoms, 32 k-points, 30 valence and 44 conduction bands, 529 empty bands in the screening, 110 eV screening cutoff): 83 s on 32 vCPUs (AMD EPYC).", "BSE@G₀W₀@r²SCAN singlet exciton with its quasiparticle energies and ground state (12 atoms, 4×4×4 k-mesh, 15 valence and 12 conduction bands, 459 empty bands in the screening, 100 eV screening cutoff): 6.8 min on 16 vCPUs (AMD EPYC).", "r²SCAN+SOC single point with band energies (12 atoms, 4×4×4 k-mesh, with a search for the band edges over many further k-points): 2.1 min on 16 vCPUs (Intel Xeon).", "Together these used 7.4 vCPU-hours."]}}